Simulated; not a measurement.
{"formula": "ZnHfN2", "space_group": "I-42d", "property": "band gap", "method": {"name": "HSE06, without phonons or spin–orbit coupling, but for the values that name the coupling", "program": "dft", "known_error": "In our tests on 150 semiconductors to which it gave 1 to 4 eV, HSE06 missed the measured gap by 0.3 eV on average, and was up to about 1 eV too narrow in ionic ones."}, "notes": ["HSE06's band edges were sought on its k-mesh, at points where the ground state's bands lie at or near their edges, and where its own levels pointed to a narrower gap. So a place that symmetry doesn't fix is usually taken from those bands, and is only rough.", "The change that spin–orbit coupling makes to the gap is from HSE06 made self-consistent with it.", "Coordinates of k are in the reciprocal axes of the conventional cell."], "values": {"band_gap_eV": 3.24, "gap_type": "indirect", "valence_top_at": "near k = (0.37, 0.37, 0)", "conduction_bottom_at": "Γ", "least_direct_gap_eV": 3.81, "least_direct_gap_at": "Γ", "band_gap_with_spin_orbit_eV": 3.24, "least_direct_gap_with_spin_orbit_eV": 3.67}, "structure": {"cell": {"a": 4.701, "c": 9.727}, "sites": [["Zn", "4a", 0, 0, 0], ["Hf", "4b", 0, 0, 0.5], ["N", "8d", 0.2535, 0.25, 0.125]], "relaxed_in": "r²SCAN", "starting_structure": "a calculated one from the Alexandria database"}, "ground_state": {"method": "r²SCAN", "program": "dft", "energy_above_hull_meV_per_atom": 86, "band_gap_eV": 2.55, "band_gap_with_spin_orbit_eV": 2.51, "magnetic_order": "none"}, "notes_on_the_results": {"notes": ["The remaining notes are on the crystal's structure and ground state.", "The crystal lies 86 meV per atom above another structure of this formula, one from the Materials Project in space group P3m1."]}, "run_times": {"this_property": ["HSE06 single point with band energies, 2 runs (8 atoms): 14 s (32 k-points, bands at 2 k-points) and 19 s (75 k-points, bands at 8 k-points) on 16 vCPUs (AMD EPYC).", "HSE06+SOC single point with band energies (8 atoms, 32 k-points, bands at 2 k-points): 64 s on 16 vCPUs (AMD EPYC).", "Together these used 26 vCPU-minutes."]}}